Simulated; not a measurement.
{"formula": "Sr2RhTaO6", "space_group": "Fm-3m", "property": "band gap", "method": {"name": "HSE06, without phonons or spin–orbit coupling, but for the values that name the coupling", "program": "dft"}, "notes": ["If this gap lies between the filled and the empty d levels of Rh, excitations within that shell can absorb light far below it.", "The change that spin–orbit coupling makes to the gap is from HSE06 made self-consistent with it."], "values": {"band_gap_eV": 3.3, "gap_type": "indirect, but nearly direct", "valence_top_at": "X", "conduction_bottom_at": "Γ", "least_direct_gap_eV": 3.31, "least_direct_gap_at": "X", "band_gap_with_spin_orbit_eV": 3.26, "gap_type_with_spin_orbit": "direct, or nearly so", "least_direct_gap_with_spin_orbit_eV": 3.26}, "structure": {"cell": {"a": 7.953}, "sites": [["Sr", "8c", 0.25, 0.25, 0.25], ["Rh", "4a", 0, 0, 0], ["Ta", "4b", 0.5, 0.5, 0.5], ["O", "24e", 0.2529, 0, 0]], "relaxed_in": "r²SCAN", "starting_structure": "a calculated one from the Alexandria database"}, "ground_state": {"method": "r²SCAN", "program": "dft", "energy_above_hull_meV_per_atom": 9, "band_gap_eV": 1.76, "band_gap_with_spin_orbit_eV": 1.71, "magnetic_order": "none"}, "notes_on_the_results": {"notes": ["The remaining notes are on the crystal's structure and ground state.", "The crystal lies 9 meV per atom above another structure of this formula, one from our own calculations in space group P2_1/c."], "on_the_method": {"known_error": "In our tests on 13 compounds of Ru, Rh or Os without moments, to which it gave under 2.3 eV, HSE06's gap was always wider than the measured one, by 0.35 eV on average."}}, "run_times": {"this_property": ["HSE06 single point (10 atoms, 4×4×4 k-mesh): 7 s on 16 vCPUs (AMD EPYC).", "HSE06 single point with band energies (10 atoms, 3×3×3 k-mesh, bands at 1 k-point): 8 s on 16 vCPUs (AMD EPYC).", "HSE06+SOC single point with band energies (10 atoms, 3×3×3 k-mesh, bands at 1 k-point): 38 s on 16 vCPUs (AMD EPYC).", "Together these used 14 vCPU-minutes."]}}